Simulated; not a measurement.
{"formula": "Ba3Er2P4S16", "space_group": "Pbcn", "property": "the gap in a hybrid whose exact exchange follows the crystal's screening at every distance", "method": {"name": "a range-separated dielectric-dependent hybrid, starting from the crystal as relaxed in r²SCAN", "program": "dft", "run_in": "DD-RSH-CAM", "in_general": "DD-RSH-CAM (Chen et al., 2018, Phys. Rev. Materials 2, 073803) has full exact exchange at short range, and at long range a share 1/ε∞, by r²SCAN. Elements beyond Ni bring spin–orbit coupling, except beside some lanthanides. Zero-point motion is omitted. On 37 semiconductors without O or Cu, at measured cells, its mean error was 0.16 eV, and plain HSE06's 0.22. Many oxides' gaps are 0.5 to 1 eV too wide. The DFT code gives the permittivity, the screening and the levels. Our own scripts fit the range, and find the band edges, taking levels between the k-mesh's points from a like hybrid of shorter range.", "caveats": ["Our PAW files hold the 4f electrons of Er in the core, as those of a trivalent ion, so its 4f moments and levels are left out unless a method treats that shell by name."]}, "notes": ["The DFT code calculated the crystal as relaxed in r²SCAN, with no atom moved, and made its orbitals self-consistent in the dielectric-dependent hybrid DD-RSH-CAM. Here its share of exact exchange falls from 100% at short range to 21.1% at long range, and the rest is PBE's. The share is half way down when two electrons are 0.38 Å apart.", "The 4f electrons of Er are held in the core, so this is the gap between the other bands, and any 4f level inside it is missed. The hybrid's stated error wasn't measured on such crystals.", "The DFT code can't include spin–orbit coupling with that core."], "values": {"band_gap_by_DD-RSH-CAM_in_eV": 4.14, "excess_of_the_least_direct_gap_over_the_band_gap_by_DD-RSH-CAM_in_eV": 0.02, "electronic_permittivity_by_r²SCAN": 4.74, "inverse_range_of_the_screening_in_Å⁻¹": 1.25}, "structure": {"cell": {"a": 19.251, "b": 10.324, "c": 12.657}, "sites": [["Ba", "4c", 0, 0.117, 0.25], ["Ba", "8d", 0.2269, 0.2103, 0.6086], ["Er", "8d", 0.0731, 0.3721, 0.8874], ["P", "8d", 0.102, 0.495, 0.14], ["P", "8d", 0.131, 0.0643, 0.9514], ["S", "8d", 0.0159, 0.3881, 0.0984], ["S", "8d", 0.0321, 0.1217, 0.9152], ["S", "8d", 0.068, 0.3209, 0.6706], ["S", "8d", 0.1472, 0.0709, 0.1125], ["S", "8d", 0.1499, 0.1138, 0.3938], ["S", "8d", 0.1512, 0.4339, 0.2701], ["S", "8d", 0.1666, 0.4955, 0.5138], ["S", "8d", 0.191, 0.2106, 0.8854]], "relaxed_in": "r²SCAN", "starting_structure": "a measured one from the Crystallography Open Database"}, "notes_on_the_results": {"notes": ["The share at long range is the inverse of the electronic permittivity, which by perturbation theory in r²SCAN is 4.74, the mean of the principal values 4.58, 4.74 and 4.90.", "The inverse range, μ = 1.25 Å⁻¹, is fitted to the screening, as calculated at 5734 wavevectors in the random-phase approximation on r²SCAN's bands.", "Band gap in DD-RSH-CAM, without spin–orbit coupling: 4.14 eV, indirect, from Γ to a point near k = (0.04, 0.21, 0.22). At their nearest, the two edges' k-points lie 0.17 Å⁻¹ apart. The least direct gap is 4.16 eV, at a point near k = (0, 0, 0.17). Here k is in the reciprocal axes of the conventional cell."]}, "run_times": {"this_calculation": ["r²SCAN DFPT permittivity and Born charges with their ground state (100 atoms, 8 k-points, 48-point k-mesh for the field's response in a reduced basis): 28 min on 32 vCPUs (AMD EPYC).", "RPA@r²SCAN dielectric matrix at one q-point with its ground state (100 atoms, 1 k-point, 10,494 empty bands, 100 eV screening cutoff): 40 min on 32 vCPUs (AMD EPYC).", "DD-RSH-CAM single point (100 atoms, 2 k-points): 14 min on 32 vCPUs (AMD EPYC).", "DD-RSH-CAM's screened stand-in single point with band energies (100 atoms, 2 k-points, bands at 2 k-points): 68 min on 32 vCPUs (AMD EPYC).", "Together these used 80 vCPU-hours."]}}